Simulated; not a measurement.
{"formula": "Li4ICl3", "space_group": "Pmn2_1", "property": "effective masses", "method": {"name": "r²SCAN without spin–orbit coupling or phonons, as the bare bands' conductivity masses, averaged over each edge's carriers at 300 K", "program": "The DFT code and BoltzTraP2 26.3.1", "known_error": "We have no test on bands as narrow as its holes', whose masses depend strongly on the functional, and whose real carriers often hop as small polarons, while in our tests the electrons' masses of 12 semiconductors were 8% off HSE06's."}, "notes": ["A carrier's mass is the harmonic mean over directions.", "The distance to the next band is the least at one k-point, among the states within 0.1 eV of the edge.", "Spin–orbit coupling on its heavy atoms can change the masses markedly.", "Coordinates of k are in the reciprocal axes of the conventional cell.", "The remaining notes are on the crystal's structure and ground state.", "The gap of a halide in r²SCAN is typically 25 to 35% too narrow, by our tests.", "With spin–orbit coupling a gap in r²SCAN is usually too narrow, so it needn't be nearer the real one than the gap without."], "caution": "Some of these results are doubtful; see the notes after them.", "structure": {"cell": {"a": 8.124, "b": 7.049, "c": 6.48}, "sites": [["Li", "2a", 0, 0.1546, 0], ["Li", "2a", 0, 0.788, 0.4286], ["Li", "4b", 0.2274, 0.6499, 0.9261], ["I", "2a", 0, 0.1585, 0.5633], ["Cl", "2a", 0, 0.8149, 0.063], ["Cl", "4b", 0.2483, 0.339, 0.0616]], "relaxed_in": "r²SCAN", "starting_structure": "a calculated one from the Alexandria database"}, "values": {"electron_mass_mₑ": 0.48, "electron_masses_by_direction_mₑ": {"along c": 0.46, "along b": 0.48, "along a": 0.5}, "electron_density_of_states_mass_mₑ": 0.47, "effective_density_of_conduction_states_at_300_K_per_cm3": 8.1e+18, "conduction_bottom_at": "Γ", "distance_to_the_next_conduction_band_eV": 1.22, "hole_mass_mₑ": 3.4, "hole_masses_by_direction_mₑ": {"along a": 1.3, "along c": 13, "along b": 17}, "hole_density_of_states_mass_mₑ": 4.7, "effective_density_of_valence_states_at_300_K_per_cm3": 2.5e+20, "valence_top_at": "zone-boundary point k = (0, 0.5, 0)", "distance_to_the_next_valence_band_eV": 0.0}, "ground_state": {"method": "r²SCAN", "program": "dft", "energy_above_hull_meV_per_atom": 14, "magnetic_order": "none"}, "notes_on_the_results": {"notes": ["With spin–orbit coupling the valence top is at Γ, so the holes' masses may differ from these.", "The remaining notes are on the crystal's structure and ground state.", "The competing phase LiI in space group P6_3mc has its ions in tetrahedra, and isn't the usual form, which is rock salt."]}, "run_times": {"this_property": ["r²SCAN single point with band energies, 5 runs (16 atoms, 36 k-points): from 8 s (bands at 192 k-points) to 31 s (bands at 320 k-points) on 16 vCPUs, summing to 87 s.", "r²SCAN single point with band energies (16 atoms, 36 k-points, bands at 4 k-points): 18 s on 4 vCPUs (Intel Xeon).", "BoltzTraP2, band interpolation and Boltzmann transport (16 atoms, 7 bands, 451 irreducible k-points): 9 s on 4 vCPUs (Intel Xeon).", "Together these used 25 vCPU-minutes."]}}